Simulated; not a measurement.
{"fragment": "HCHO", "formula": "CH2O", "covered_by": "CO*, 14 in the cell, or 12.5 a nm²", "face": "Mo(110)", "about": "Part of a network of reactions for the thermal atomic layer deposition of Mo on itself. The slab was cut from the crystal at rev-vdW-DF2's lattice (a = 3.149 Å), and is 6.7 Å thick, with its lowest 50% of atoms held. In rev-vdW-DF2's tests of this slab with Cl, CO and an adatom, a finer k-mesh than the energies' moved an energy of adsorption by up to 0.03 eV (1.5%), a wider cell (where the site was the same) by 0.02 eV (0.8%), and more held layers by 0.02 eV (0.9%), where the percentages are of those energies' mean size. ", "method": "Plane-wave PAW DFT in our DFT code. rev-vdW-DF2 made the structures and vibrations, from starts that learned potentials proposed, and r²SCAN+rVV10, optB88-vdW and RPBE are single points on those structures. optB88-vdW is close kin to rev-vdW-DF2, so their agreement shows little. RPBE has no dispersion, so it binds large fragments too weakly, to the slab and to each other. A star marks what is adsorbed. Energies are electronic, with no zero-point energy unless they say so. PET-MAD ran with D3 dispersion. The slab is Mo64, with its lowest 32 atoms held, in a cell of 1.12 nm² by 27.5 Å, with a dipole correction. Its k-mesh is 2×2 shifted for structures and 3×3 for energies, which are extrapolated from a Gaussian smearing of 0.2 eV. Each energy had a search for lower electronic states. rev-vdW-DF2's also tested for a magnet, and the other methods have spin only where it found one. In a bond or a structure the slab's atoms are marked (s) and the layer's (l), and z is from the slab's highest atom under the layer alone. Atoms count as bonded within 1.22 times the sum of their covalent radii plus 0.1 Å, and hollows of different stacking aren't told apart. Wavenumbers are with the slab held still, so by the reduced mass the stretch of a bond to one of its atoms is too low, by up to about half where that atom is much the lighter. The layer is held still too, so the stretch of a heavy atom's bond to one of its light atoms can be several times too low. The layer's copies are spectators, and whatever the equation names is added to them. Every structure has that same count, which stay whole on the slab but are arranged anew, and its energy is taken against the layer alone, as its own search arranged it, which needn't be the lowest way. What is added can squeeze the spectators into the rest of a small cell, which can cost more than on a wide face at this coverage. Only a metal atom that is added, bare or in a complex, may bond to spectators, and not if one of its ligands is their like. Any other bond to one counts as another species, and so as another step. Whether such a layer would form, or last at a process's temperature, isn't tested here.", "the_layer_alone_in_rev-vdW-DF2": {"copies_by_their_bonds": {"C to 1 Mo": 6, "C to 2 Mo": 4, "C to 3 Mo": 4}}, "known_errors": ["Against 9 binding energies of H, O and small molecules on Ru, Rh and Ir, derived from measurements, the mean absolute error was 0.33 eV (29% of the mean size) in rev-vdW-DF2, 0.49 (43%) in r²SCAN+rVV10, 0.33 (29%) in optB88-vdW and 0.29 (25%) in RPBE. In rev-vdW-DF2, all of them were too strong. RPBE's error is mostly that of NH₃ and two alkanes, which it binds too weakly or not at all. In rev-vdW-DF2, 7 differences between them of over 0.2 eV (0.61 on average) were 25% off, and 100% had the right sign. So rev-vdW-DF2 missed our pass mark (0.2 eV and 25%, with differences under 50% off and 85% right in sign). Trends between faces are barely tested. No measured case had a halogen, a precursor or a large ligand, or was on Mo or a compound.", "That check is of clean faces. Among spectators only two values were checked, water's binding among O on Ru and CO's barrier to burning among O on Rh (with 0.44 of a layer, against the measured 0.5), and the mean absolute error was 0.18 eV (20% of the mean size) in rev-vdW-DF2, 0.33 (37%) in r²SCAN+rVV10, 0.18 (21%) in optB88-vdW and 0.27 (30%) in RPBE. These are too few for a pass.", "A lower arrangement may exist. A fragment that is no step's reactant has seldom had such a start.", "Of 161 random states and tops on covered faces, a search twice as long from another seed found one lower by over 0.1 eV for 29 (18%), by 1.12 eV at most, and only a higher one for 25. It found one for 1 of the 2 that had none.", "In 14 random cases with no spin in the narrower cells, VASP's r²SCAN+rVV10 gave the saddles' heights over their two ends within 0.008 eV of this program's on average (1.0% of their mean size), and 0.04 eV at worst."], "search": "The learned potential PET-MAD relaxed 72 starts, and then 32 changes to the lowest. Some were set aside, as it bonded to a spectator (6 starts); two spectators came within bonding distance (1 start). Another learned potential relaxed the lowest again. DFT relaxed 5 of the proposed structures.", "reaction": "HCHO(g) → HCHO*", "its_energy_eV": {"covered": {"rev-vdW-DF2": -1.01, "r²SCAN+rVV10": -1.51, "optB88-vdW": -0.81, "RPBE": 0.71, "range": "2.22 eV, 220% of their mean size (0.70 eV without RPBE)", "signs": "differ, but only by RPBE's"}, "clean": {"rev-vdW-DF2": -2.39, "r²SCAN+rVV10": -2.68, "optB88-vdW": -2.33, "RPBE": -1.57}}, "rise_from_the_clean_face_eV": {"rev-vdW-DF2": 1.38, "r²SCAN+rVV10": 1.17, "optB88-vdW": 1.52, "RPBE": 2.27, "range": "1.10 eV, 69% of their mean size (0.35 eV without RPBE)", "signs": "agree"}, "in_rev-vdW-DF2": {"bonded": "C to 1 Mo; O to 3 Mo", "bonded_on_the_clean_face": "C to 3 Mo; H to 1 Mo; O to 2 Mo", "bonds_to_the_slab_Å": {"C1–Mo(s)": [2.19], "O4–Mo(s)": [2.09, 2.14, 2.2]}, "own_bonds_Å": {"C1–H2": 1.09, "C1–H3": 1.09, "C1–O4": 1.42}, "bader_charge_e": -0.68, "bader_charges_e": {"C1": 0.17, "H2": 0.12, "H3": 0.1, "O4": -1.07}, "work_function_eV": {"the_layer_alone": 6.69, "with_it": 6.84}, "wavenumbers_cm-1": "263 309 369 420 438 661 844 1108 1123 1426 3062 3155", "to_the_nearest_spectators_Å": ["H2–O(l) 2.15", "H2–O(l) 2.19", "H3–C(l) 2.41"], "structure_Å": "C1 0.00 0.00 2.10; H2 0.88 -0.02 2.74; H3 -0.93 0.15 2.65; O4 -0.04 -1.16 1.28; Mo(s) 0.24 0.61 0.00; Mo(s) -1.57 -1.89 -0.03; Mo(s) 1.23 -1.94 -0.18; O(l) 2.66 -1.23 2.70; O(l) 2.41 1.55 2.86; C(l) -2.85 1.30 1.77"}, "run_times": ["a search for a fragment's layers with the learned potential PET-MAD (104 atoms): 2,762 s on 16 vCPUs (AMD EPYC).", "anneals by molecular dynamics, and relaxations with a learned potential, and not DFT (92 atoms): 118 s on one shared H100.", "relaxations with a learned potential, and not DFT, 2 runs (92 to 96 atoms): 1 to 2 s each on one shared H100.", "rev-vdW-DF2 relaxation of a slab in our DFT code, 9 runs (92 to 96 atoms): 68 to 919 s each on 16 vCPUs (AMD EPYC, Intel Xeon).", "rev-vdW-DF2 single point on a slab in our DFT code, with a search for lower electronic states, 4 runs (92 to 96 atoms): 29 to 798 s each on 16 vCPUs (AMD EPYC, Intel Xeon).", "a search for a fragment's poses with the learned potential PET-MAD (68 atoms): 79 s on 16 vCPUs (AMD EPYC).", "a search for a fragment's poses among spectators with the learned potential PET-MAD (96 atoms): 535 s on 16 vCPUs (Intel Xeon).", "r²SCAN+rVV10 single point on a slab in our DFT code, with a search for lower electronic states, 2 runs (92 to 96 atoms): 184 to 187 s each on 16 vCPUs (AMD EPYC).", "optB88-vdW single point on a slab in our DFT code, with a search for lower electronic states, 2 runs (92 to 96 atoms): 70 to 90 s each on 16 vCPUs (AMD EPYC).", "RPBE single point on a slab in our DFT code, with a search for lower electronic states, 2 runs (92 to 96 atoms): 67 to 222 s each on 16 vCPUs (AMD EPYC, Intel Xeon).", "rev-vdW-DF2 force constants of an adsorbate by finite differences in our DFT code (96 atoms): 426 s on 16 vCPUs (AMD EPYC)."]}